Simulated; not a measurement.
{"formula": "SmPO4", "space_group": "P2_1/c", "property": "the electronic and static permittivities, Born charges and optical vibrations at Γ", "method": {"name": "the dielectric response, starting from the crystal as relaxed in r²SCAN", "program": "our DFT code", "run_in": "r²SCAN", "as_run": ["Our DFT code calculated the response to a field and the vibrations at Γ by perturbation theory in r²SCAN, for the relaxed crystal."], "by_quantity": ["birefringence: r²SCAN, of the electrons alone, at long wavelengths; in size", "refractive index: r²SCAN, of the electrons alone, at long wavelengths"], "in_general": "Perturbation theory gives the electronic permittivity and, except in most magnets, the Born charges. Where it can't take the ground state's functional, another stands in. Harmonic vibrations give the ions' part. Against measurements, r²SCAN's electronic permittivity was typically 5% off (HSE06's 2%), at worst 31% high or 66% low, and the top frequency 3%. Across 120 crystals, r²SCAN's static permittivity was typically 4% off below 20, and 21% above. Our DFT code gives the electrons' response and force constants. A repeat uses VASP. Our own scripts take slopes where runs give only forces or Berry phases, impose symmetry and sum rules, find the modes, and apply Gonze and Lee's formulas.", "caveats": ["Our PAW files hold the 4f electrons of Sm in the core, as those of a trivalent ion, so its 4f moments and levels are left out unless a method treats that shell by name."]}, "notes": ["Our DFT code calculated the response to a field and the vibrations at Γ by perturbation theory in r²SCAN, for the relaxed crystal."], "structure": {"cell": {"a": 6.35, "b": 6.899, "c": 8.049, "beta": 126.07}, "sites": [["Sm", "4e", 0.1846, 0.1559, 0.2824], ["P", "4e", 0.3104, 0.6615, 0.1975], ["O", "4e", 0.1183, 0.6656, 0.6174], ["O", "4e", 0.1878, 0.5034, 0.2501], ["O", "4e", 0.3396, 0.6025, 0.0277], ["O", "4e", 0.4097, 0.2109, 0.1223]], "relaxed_in": "r²SCAN", "starting_structure": "a measured one from the Crystallography Open Database"}, "values": {"electronic_permittivity": 3.31, "static_permittivity": 11.0, "refractive_index": 1.819, "birefringence": 0.067, "lowest_optical_vibration_at_Γ_in_cm⁻¹": 88, "highest_vibration_at_Γ_without_the_longitudinal_shift_in_cm⁻¹": 1103, "highest_vibration_at_Γ_with_the_longitudinal_shift_in_cm⁻¹": 1182}, "notes_on_the_results": {"notes": ["Electronic permittivity ε∞, with the ions held: 3.23 along b, and from 3.23 to 3.47 in the plane of a and c, with a mean of 3.31. Well below the gap and above the vibrations, the mean gives a refractive index of 1.819, and the birefringence is 0.067.", "Born charges in e, as means over directions: Sm +4.06, P +3.59 (principal values +3.27, +3.39 and +4.12), O1 −1.93 (principal values −2.55, −1.75 and −1.50), O2 −1.92 (principal values −2.80, −1.89 and −1.07), O3 −1.92 (principal values −2.69, −1.83 and −1.24), O4 −1.88 (principal values −2.65, −1.93 and −1.05).", "Static permittivity, with the ions free and the cell held: 9.77 along b, and from 10.3 to 13.0 in the plane of a and c, with a mean of 11.0. Of the 7.69 that the ions add to the mean, 1.25 comes from the vibration at 207 cm⁻¹ (kinetic energy 61% O and 33% Sm), 1.19 from that at 186 cm⁻¹ (63% O and 27% Sm) and 1.12 from that at 167 cm⁻¹ (65% O, 25% Sm and 10% P). The lowest vibration that adds 0.1 or more is at 93 cm⁻¹ (85% Sm and 12% O), and adds 0.13. The polar vibrations' mean frequency, weighted by what each adds and taken over inverse squares, is 182 cm⁻¹.", "Optical vibrations at Γ, without the longitudinal shift, run from 88 to 1103 cm⁻¹, and number 69. The lowest one's kinetic energy is 75% Sm and 21% O, and the highest one's 59% O and 41% P. With the field that a long polar wave brings, the highest frequency in any direction is 1182 cm⁻¹."]}, "run_times": {"this_calculation": ["Our DFT code, r²SCAN DFPT Γ-point phonons, permittivity and Born charges with their ground state (24 atoms, 36 k-points): 12 min on 16 vCPUs (Intel Xeon)."]}}